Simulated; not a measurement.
{"formula": "KAgAuBr6", "space_group": "P1", "property": "effective masses", "method": {"name": "r²SCAN+rVV10 without spin–orbit coupling or phonons, as the bare bands' conductivity masses, averaged over each edge's carriers at 300 K", "program": "The DFT code and BoltzTraP2 26.3.1"}, "notes": ["A carrier's mass is the harmonic mean over directions.", "The distance to the next band is the least at one k-point, among the states within 0.1 eV of the edge.", "A density-of-states mass is that of one band with both spins which would hold as many carriers.", "The moments are held in their order, which a real crystal may have lost at 300 K. Another order, even of nearly the same energy, can halve or double a heavy mass.", "Coordinates of k are in the reciprocal axes of the conventional cell.", "The remaining notes are on the crystal's structure and ground state.", "r²SCAN+rVV10 can choose the wrong magnetic order, or give one to a crystal that really has none."], "caution": "Some of these results are doubtful; see the notes after them.", "values": {"electron_mass_mₑ": 6.4, "electron_masses_by_direction_mₑ": {"at 20° from the normal to the ac plane": 3.7, "at 12° from [10−1]": 6.2, "at 14° from [1−11]": 27}, "electron_density_of_states_mass_mₑ": 4.6, "effective_density_of_conduction_states_at_300_K_per_cm3": 2.5e+20, "conduction_bottom_at": "zone-boundary point k = (0.5, 0, −0.5)", "distance_to_the_next_conduction_band_of_its_spin_eV": 0.56, "distance_to_the_conduction_bottom_of_the_other_spin_eV": 0.59, "hole_mass_mₑ": 3.8, "hole_masses_by_direction_mₑ": {"at 6° from [011]": 1.9, "at 11° from [110]": 4.5, "at 10° from [1−11]": 37}, "hole_density_of_states_mass_mₑ": 4.0, "effective_density_of_valence_states_at_300_K_per_cm3": 2e+20, "valence_top_at": "near k = (0.26, −0.27, 0.23)", "distance_to_the_next_valence_band_of_its_spin_eV": 0.5, "distance_to_the_valence_top_of_the_other_spin_eV": 0.46}, "structure": {"cell": {"a": 6.435, "b": 6.959, "c": 7.503, "alpha": 82.55, "beta": 105.49, "gamma": 115.61}, "sites": [["K", "1a", 0, 0, 0], ["Ag", "1a", 0.7494, 0.3669, 0.2485], ["Au", "1a", 0.417, 0.4286, 0.5609], ["Br", "1a", 0.1247, 0.5897, 0.1411], ["Br", "1a", 0.3862, 0.1289, 0.393], ["Br", "1a", 0.4596, 0.7072, 0.7509], ["Br", "1a", 0.5623, 0.1356, -0.0387], ["Br", "1a", 0.8031, 0.652, 0.487], ["Br", "1a", 1.0141, 0.2125, 0.5973]], "relaxed_in": "r²SCAN+rVV10", "starting_structure": "a calculated one from the Alexandria database"}, "ground_state": {"method": "r²SCAN+rVV10", "program": "dft", "energy_above_hull_meV_per_atom": 77, "magnetic_order": "ferromagnetic", "kind_of_order_is_decided_in_this_method": false}, "notes_on_the_results": {"notes": ["The gap of these bands, 0.33 eV, is well under HSE06's, 1.03, so their edges may be other states than the real ones, or have other shapes.", "The remaining notes are on the crystal's structure and ground state.", "The crystal's relaxation moved far from the starting structure.", "The magnetic order is undecided, since the lowest states are too close to rank with confidence.", "In r²SCAN+rVV10, a gap as narrow as this crystal's is often half the real one, or less."], "on_the_method": {"known_error": "We have no test on magnets or on bands as narrow as its electrons' and holes', whose masses depend strongly on the functional, and whose real carriers often hop as small polarons."}}, "run_times": {"this_property": ["r²SCAN+rVV10 single point with band energies, 6 runs (9 atoms, 180 k-points, spin-polarised): from 33 s (bands at 271 k-points) to 1.7 min (bands at 295 k-points) on 16 vCPUs, summing to 6.6 min.", "BoltzTraP2, band interpolation and Boltzmann transport (9 atoms, 3 bands, 632 irreducible k-points): 10 s on 4 vCPUs (AMD EPYC).", "Together these used 1.8 vCPU-hours."]}}